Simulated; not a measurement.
{"formula": "MgB12H12", "space_group": "Cc", "property": "relaxed structure and formation energy", "method": {"name": "r²SCAN+rVV10", "program": "dft", "known_error": "On layered crystals in our tests, it missed measured formation enthalpies by 0.08 eV per atom and volumes by 1.9% on average. Its competing phases and elements may have used any of our builds. Put on one zero, their energies agreed within 0.13 meV per atom in nine of ten, but about one magnetic run in fifty ended in another state."}, "notes": ["A learned potential took the relaxation's first steps, and DFT finished it. No distortion of lower symmetry was looked for, except any that an order of spins or orbitals brings, so the crystal may be unstable against one.", "The hull is built from a list of measured and predicted phases of these elements, in the same method. Most of those were relaxed by a learned potential and then loosely by DFT, which in a few left the potential's cell as it was.", "The formation energy leaves out zero-point energy, which matters with so much hydrogen.", "A label such as B1 counts that element's sites, in the structure's order.", "The formation energy is relative to hcp Mg, α-rhombohedral B and H₂ molecules.", "Our list of phases has no other structure of this formula, so none was compared.", "The gap in r²SCAN+rVV10 is typically 20 to 30% too narrow, by our tests."], "structure": {"cell": {"a": 6.517, "b": 11.862, "c": 10.852, "beta": 92.34}, "sites": [["Mg", "4a", 0.0111, 0.177, -0.0104], ["B", "4a", 0.0334, 0.1592, 0.6589], ["B", "4a", 0.0782, 0.2819, 0.5697], ["B", "4a", 0.0859, 0.039, 0.5673], ["B", "4a", 0.1595, 0.2355, 0.4236], ["B", "4a", 0.1668, 0.0872, 0.4208], ["B", "4a", 0.2401, 0.1623, 0.5585], ["B", "4a", 0.2511, 0.3431, 0.949], ["B", "4a", 0.3282, 0.4172, 0.0864], ["B", "4a", 0.3261, 0.269, 0.0849], ["B", "4a", 0.4037, 0.2201, 0.9398], ["B", "4a", 0.4129, 0.4619, 0.9395], ["B", "4a", 0.4572, 0.3404, 0.8482], ["H", "4a", 0.063, 0.1591, 0.7679], ["H", "4a", 0.0777, 0.343, 0.9071], ["H", "4a", 0.1528, 0.0463, 0.1138], ["H", "4a", 0.1365, 0.3676, 0.6154], ["H", "4a", 0.2035, 0.2188, 0.1443], ["H", "4a", 0.2101, 0.4683, 0.1451], ["H", "4a", 0.2757, 0.2877, 0.3616], ["H", "4a", 0.2879, 0.0383, 0.3618], ["H", "4a", 0.3349, 0.1349, 0.8958], ["H", "4a", 0.35, 0.453, 0.3908], ["H", "4a", 0.4131, 0.1651, 0.6], ["H", "4a", 0.4266, 0.3404, 0.7398]], "relaxed_in": "r²SCAN+rVV10", "before_relaxation": {"source": "a guess, made by putting other elements into another crystal's structure, and relaxing or resizing it with learned potentials", "space_group": "Cc", "cell": {"a": 6.635, "b": 11.9, "c": 10.709, "beta": 91.9}, "sites": [["Mg", "4a", 0, 0.1773, 0], ["B", "4a", 0.0294, 0.162, 0.6611], ["B", "4a", 0.0784, 0.2835, 0.5698], ["B", "4a", 0.0794, 0.0419, 0.5684], ["B", "4a", 0.1593, 0.2361, 0.4229], ["B", "4a", 0.1628, 0.0884, 0.4207], ["B", "4a", 0.2338, 0.1629, 0.5596], ["B", "4a", 0.2557, 0.3381, 0.9479], ["B", "4a", 0.3277, 0.4125, 0.0869], ["B", "4a", 0.3293, 0.2647, 0.0849], ["B", "4a", 0.4093, 0.217, 0.9381], ["B", "4a", 0.4116, 0.4583, 0.9391], ["B", "4a", 0.4602, 0.338, 0.8465], ["H", "4a", 0.0578, 0.1621, 0.7713], ["H", "4a", 0.0854, 0.3359, 0.9061], ["H", "4a", 0.1409, 0.0438, 0.1152], ["H", "4a", 0.1408, 0.3681, 0.6153], ["H", "4a", 0.2086, 0.2137, 0.1446], ["H", "4a", 0.2097, 0.4627, 0.1457], ["H", "4a", 0.2788, 0.2875, 0.3629], ["H", "4a", 0.2812, 0.0386, 0.3616], ["H", "4a", 0.3449, 0.1324, 0.8927], ["H", "4a", 0.3514, 0.4562, 0.3915], ["H", "4a", 0.404, 0.1662, 0.6008], ["H", "4a", 0.4316, 0.338, 0.7365]]}}, "values": {"formation_energy_eV_per_atom": -0.252, "energy_above_hull_meV_per_atom": 0, "cohesive_energy_eV_per_atom": 4.47, "band_gap_eV": 5.29, "gap_is_direct": false, "least_direct_gap_eV": 5.42, "density_g_per_cm3": 1.32, "volume_Å3_per_atom": 8.38, "magnetic_order": "none", "dimensions_of_bonding": 2, "is_polar": true, "nearest_neighbours_Å": {"B–H": 1.19, "Mg–H": 2.07}, "neighbours": {"Mg": "8 H at 2.07 to 2.45 Å", "B1, B2, B3, B4, B5, B6, B7, B8, B9, B10, B11 and B12": "1 H at 1.19 to 1.20 Å and 5 B at 1.75 to 1.79 Å", "H1, H2, H3, H9 and H11": "1 B at 1.19 to 1.20 Å and 1 Mg at 2.21 to 2.45 Å", "H4, H6, H8 and H12": "1 B at 1.19 Å", "H5, H7 and H10": "1 B at 1.20 Å and 1 Mg at 2.07 to 2.13 Å"}, "shortest_distances_of_other_pairs_Å": {"Mg–B": 2.51}, "lowest_mixture_of_other_formulas": [{"formula": "B14H16", "space_group": "C2/c", "share_of_atoms": 0.523, "formation_energy_eV_per_atom": -0.097, "structure_is_by_analogy": true}, {"formula": "Mg(BH4)2", "space_group": "I4_1/acd", "share_of_atoms": 0.277, "formation_energy_eV_per_atom": -0.249, "structure_is_from": "the Materials Project"}, {"formula": "Mg2B25", "space_group": "P-4n2", "share_of_atoms": 0.201, "formation_energy_eV_per_atom": -0.101, "structure_is_by_analogy": true}], "energy_above_that_mixture_meV_per_atom": -112}, "notes_on_the_results": {"notes": ["The strongest bonds, judged by their lengths, form layers, and the shortest contact between those is H–H at 2.22 Å. Between atoms other than H it is Mg–B at 3.60 Å.", "The relaxed crystal is itself among the listed phases, one built by analogy with a form of CaB₁₂H₁₂.", "No moments survive from a start with parallel spins.", "The band gap is indirect, from a point near k = (0.13, 0, −0.18) to a point near k = (0, 1, 0.22). The least direct gap lies at Γ. Here k is in the reciprocal axes of the conventional cell."]}, "run_times": {"relaxation_and_ground_state": ["The learned potential PET-MAD, first guess at the structure, which DFT may not use (50 atoms): 24 s on 4 vCPUs (Intel Xeon).", "r²SCAN+rVV10 single point (50 atoms, 24 k-points, spin-polarised): 10 s on 16 vCPUs (AMD EPYC).", "r²SCAN+rVV10 relaxation, 2 runs (50 atoms): 17 s (24 k-points, 9 steps) and 34 s (96 k-points, 2 steps) on 16 vCPUs.", "r²SCAN+rVV10 single point with band energies, 3 runs (50 atoms, 24 k-points): from 16 s (bands at 67 k-points) to 39 s (bands at 60 k-points) on 16 vCPUs, summing to 72 s.", "Together these used 37 vCPU-minutes."]}}